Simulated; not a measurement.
{"formula": "YBiO4", "space_group": "P2/c", "property": "point defect", "of": {"defect": "Y on Bi's site"}, "method": {"name": "DD-RSH-CAM supercell at one k-point, with the atoms held where r²SCAN left them after a search in PBEsol, and corrected for its size", "program": "VASP 6.6.1, with our DFT code for the band gap and the permittivities, and pydefect 0.10.1 for the correction"}, "notes": ["Charges from +2 to −2 were calculated, in a supercell of 72 atoms whose images lie 9.6 Å apart. There, at one mean-value k-point, away from Γ, VASP relaxed 17 defect structures with PBEsol, and then, with r²SCAN, the best at each charge that the defect held. A relaxation stops, often at its first step in the second functional, once it is predicted to gain under 4 meV more in the first or 8 meV in the second, and that gain is counted. One that runs out of steps may have up to 50 meV left. The size correction (after Kumagai and Oba) uses a static permittivity of 18 to 32 by axis.", "The remaining notes are on the crystal's structure and ground state.", "The gap in r²SCAN is typically 20 to 30% too narrow, by our tests."], "caution": "Some of these results are doubtful; see the notes after them.", "structure": {"cell": {"a": 5.251, "b": 5.509, "c": 5.469, "beta": 94.39}, "sites": [["Y", "2e", 0, 0.2341, 0.25], ["Bi", "2f", 0.5, 0.7147, 0.25], ["O", "4g", 0.2442, 0.0593, 0.5709], ["O", "4g", 0.2529, 0.4508, 0.9779]], "relaxed_in": "r²SCAN", "starting_structure": "a calculated one, made by putting other elements into a structure from the Materials Project or the Crystallography Open Database and relaxing it with the learned potential PET-OMat"}, "values": {"stable_charges": null, "transition_levels": null}, "ground_state": {"method": "r²SCAN", "program": "our DFT code", "energy_above_hull_meV_per_atom": 0, "magnetic_order": "none"}, "notes_on_the_results": {"notes": ["VASP then ran DD-RSH-CAM on five of the defect's structures and on the perfect cell, with the atoms held. Those are the states that were stable in r²SCAN or might become so, and the hybrid hasn't tested any other charge. The valence-band top is the perfect cell's highest level, moved by r²SCAN's step from its k-point to the true top, and the gap of 3.0 eV is DD-RSH-CAM's by our DFT code. These values leave out spin–orbit coupling, which widens the ground state's gap by 0.03 eV. DD-RSH-CAM's share of exact exchange falls from 100% at short range to 18% at long range, which is the inverse of the crystal's electronic permittivity, and is half way between at 0.3 Å.", "Its levels in DD-RSH-CAM aren't settled, since not every run finished soundly.", "Counting from the valence-band top, the study from r²SCAN's energies, in HSE06's gap of 2.2 eV, has (+1/0) at 1.18 eV; (0/−2) at 1.23 eV. That puts (+1/0) 0.98 eV and (0/−2) 0.93 eV below HSE06's conduction-band bottom. Not all of that study's levels are settled.", "These further numbers aren't settled. By DD-RSH-CAM's own states, at +1, 0, −1 and −2, (+1/0) lies 1.23 eV below the conduction-band bottom, and (0/−2) lies 0.97 eV below the conduction-band bottom."], "on_the_method": {"known_error": "This sort of defect wasn't checked systematically, but donors' levels deeper than 0.1 eV were 0.4 eV from measured ones on average, and anion vacancies' 0.2 eV."}}, "run_times": {"this_property": ["Our DFT code, r²SCAN DFPT permittivity and Born charges with their ground state (12 atoms, 150 k-points, further k-points of its own for the field's response): 91 s on 16 vCPUs (AMD EPYC).", "Our DFT code, RPA@r²SCAN dielectric matrix at one q-point with its ground state (12 atoms, 4 k-points, 658 empty bands, 150 eV screening cutoff): 13 s on 16 vCPUs (AMD EPYC).", "Our DFT code, DD-RSH-CAM single point (12 atoms, 90 k-points): 66 s on 16 vCPUs (AMD EPYC).", "Our DFT code, DD-RSH-CAM's screened stand-in single point with band energies (12 atoms, 90 k-points, bands at 1 k-point): 71 s on 16 vCPUs (AMD EPYC).", "Our DFT code, r²SCAN single point (12 atoms, 60 k-points): 5 s on 4 vCPUs (Intel Xeon 6975P-C).", "Our DFT code, HSE06 single point with band energies (12 atoms, 90 k-points, bands at 1 k-point): 70 s on 16 vCPUs (AMD EPYC).", "Our DFT code, r²SCAN single point with band energies (12 atoms, 126 k-points, bands at 4 k-points): 10 s on 4 vCPUs (AMD EPYC).", "Our DFT code, r²SCAN DFPT Γ-point phonons, permittivity and Born charges with their ground state (12 atoms, 150 k-points, further k-points of its own for the field's response): 2.1 min on 16 vCPUs (AMD EPYC).", "pydefect, finite-size charge corrections, 21 runs: 2 to 4 s each on 4 vCPUs, summing to 64 s.", "Its runs, timed or not, include those on the perfect crystal, and the semilocal search for the defect's structures."]}}